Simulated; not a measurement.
{"formula": "K3(CO3)F", "space_group": "R-3c", "property": "point defect", "of": {"defect": "Ho on K's site"}, "method": {"name": "DD-RSH-CAM supercell at one k-point, with the atoms held where r²SCAN left them after a search in PBEsol, and corrected for its size, with the 4f electrons of Ho held in the core, as many as Ho³⁺ has", "program": "VASP 6.6.1, with our DFT code for the band gap and the permittivities, and pydefect 0.10.1 for the correction", "known_error": "This sort of defect wasn't checked systematically, but donors' levels deeper than 0.1 eV were 0.4 eV from measured ones on average, and anion vacancies' 0.2 eV; any level at which the 4f shell of Ho gains or loses an electron is missing, and so is any charge that needs one."}, "notes": ["Charges from +2 to 0 were calculated, in a supercell of 64 atoms whose images lie 10.1 Å apart. There, at one mean-value k-point, away from Γ, VASP relaxed eleven defect structures with PBEsol, and then, with r²SCAN, the best at each charge that the defect held. A relaxation stops, often at its first step in the second functional, once it is predicted to gain under 4 meV more in the first or 8 meV in the second, and that gain is counted. One that runs out of steps may have up to 50 meV left. The size correction (after Kumagai and Oba) uses a static permittivity of 6.0 to 6.6 by axis.", "VASP then ran DD-RSH-CAM on four of the defect's structures and on the perfect cell, with the atoms held. Those are the states that were stable in r²SCAN or might become so, and the hybrid hasn't tested any other charge. The valence-band top is the perfect cell's highest level, moved by r²SCAN's step from its k-point to the true top, and the gap of 9.2 eV is DD-RSH-CAM's by our DFT code. DD-RSH-CAM's share of exact exchange falls from 100% at short range to 45% at long range, which is the inverse of the crystal's electronic permittivity, and is half way between at 0.3 Å.", "Only the nearest neighbours are listed, so longer bonds may be left out.", "In our tests on nine oxides of Zn, Cd or main-group metals, DD-RSH-CAM's gap was always wider than the measured one, by 0.7 eV on average. So this gap may be too wide, and levels may lie nearer one edge or both than is given.", "The remaining notes are on the crystal's structure and ground state.", "The gap in r²SCAN is typically 20 to 30% too narrow, by our tests."], "caution": "Some of these results are doubtful; see the notes after them.", "values": {"host_band_gap_eV": 9.25, "stable_charges": [2, 0], "further_charges_may_be_stable": true, "transition_levels": [{"charges": "+2/0", "above_valence_band_eV": 6.98, "below_conduction_band_eV": 2.27}]}, "structure": {"cell": {"a": 7.421, "c": 16.106}, "sites": [["K", "18e", 0.4305, 0, 0.25], ["C", "6a", 0, 0, 0.25], ["O", "18e", 0.8254, 0, 0.25], ["F", "6b", 0, 0, 0]], "relaxed_in": "r²SCAN", "starting_structure": "a measured one from the Crystallography Open Database"}, "ground_state": {"method": "r²SCAN", "program": "our DFT code", "energy_above_hull_meV_per_atom": 3, "magnetic_order": "none"}, "notes_on_the_results": {"notes": ["As the Fermi level rises through the gap, the defect's charge goes from +2 to 0. (+2/0) lies 6.98 eV above the valence-band top and 2.27 eV below the conduction-band bottom. It takes more than one electron at once, but there the charge +1 lies 0.10 eV higher, so near that a negative U isn't shown. No negative state was found to be stable in the gap.", "Counting from the valence-band top, the study from r²SCAN's energies, in HSE06's gap of 5.9 eV, has (+2/+1) at 2.96 eV; (+1/0) unsettled at 5.30 eV. That puts (+2/+1) 2.91 eV below HSE06's conduction-band bottom. That study's energy at a charge of +1 isn't plain r²SCAN's, whose self-interaction tends to spread a carrier. The trapped electron's energy is taken from its orbital, as calculated in the same structure without that carrier. Not all of that study's levels are settled.", "At a charge of +2, it has 2 F at 2.22 Å and 5 O at 2.23 to 2.44 Å, where K had 2 F at 2.58 Å and 5 O at 2.78 to 2.93 Å, and 2 O atoms have moved 0.7 Å towards the defect's site. At a charge of 0, it has 4 O at 2.02 to 2.39 Å and 2 F at 2.33 to 2.47 Å, where K had 2 F at 2.58 Å and 5 O at 2.78 to 2.93 Å (of which 1 O is now 4.03 Å away), and lies 0.9 Å off the site, and one K atom has moved 0.9 Å towards the defect's site.", "At a charge of 0, DD-RSH-CAM leaves a force of 2.0 eV/Å, net of any in the perfect cell, on an atom, so that state might gain up to some tenths of an eV by relaxing. With self-interaction taken out, the study in r²SCAN traps an electron 2.91 eV from the conduction-band bottom, at a charge of +1. Methods can differ by half an eV or more on such a carrier, even on one structure.", "The 4f electrons of Ho are held in the core, so any band edge, level or trapping that they would bring is left out. No run was made at a negative charge, since the search stops where PBEsol shows no level of the defect's own for more electrons, so such a state isn't ruled out."]}, "run_times": {"this_property": ["Our DFT code, r²SCAN DFPT permittivity and Born charges with their ground state (16 atoms, 50 k-points, further k-points of its own for the field's response): 10 s on 16 vCPUs (AMD EPYC).", "Our DFT code, RPA@r²SCAN dielectric matrix at one q-point with its ground state (16 atoms, 4 k-points, 1,068 empty bands, 150 eV screening cutoff): 17 s on 16 vCPUs (AMD EPYC).", "Our DFT code, DD-RSH-CAM single point (16 atoms, 3×3×3 k-mesh): 36 s on 16 vCPUs (Intel Xeon).", "Our DFT code, r²SCAN single point (16 atoms, 50 k-points): 9 s on 4 vCPUs (AMD EPYC).", "Our DFT code, HSE06 single point (16 atoms, 3×3×3 k-mesh): 16 s on 16 vCPUs (AMD EPYC).", "Our DFT code, r²SCAN single point with band energies (16 atoms, 80 k-points, bands at 4 k-points): 12 s on 4 vCPUs (AMD EPYC).", "Our DFT code, r²SCAN DFPT Γ-point phonons, permittivity and Born charges with their ground state (16 atoms, 50 k-points, further k-points of its own for the field's response): 29 s on 16 vCPUs (AMD EPYC).", "pydefect, finite-size charge corrections, 15 runs: 2 to 9 s each on 4 vCPUs, summing to 40 s.", "Its runs, timed or not, include those on the perfect crystal, and the semilocal search for the defect's structures."]}}